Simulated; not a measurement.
{"formula": "SrF2", "space_group": "Fm-3m", "property": "the thermal expansion, the Grüneisen parameter, and the volume and bulk modulus when warm", "method": {"name": "quasi-harmonic phonons, starting from the crystal as relaxed in r²SCAN", "program": "The DFT code; the learned potential PET-OMAD; the learned potential PET-MAD; the learned potential PET-OMat", "settings": {"functional": "PBEsol", "axes": false}, "run_in": "PBEsol", "by_quantity": ["bulk modulus: PBEsol, Reuss's bound at 300 K, on the crystal relaxed again in that", "Grüneisen parameter, linear thermal expansion: PBEsol, quasi-harmonic to first order, at 300 K, on the crystal relaxed again in that", "heat capacity: PBEsol, quasi-harmonic to first order, at constant pressure, with the electrons' part, if any, at 300 K, on the crystal relaxed again in that"], "in_general": "Phonons at a few wavevectors are calculated with the crystal pulled and pushed, after relaxing it in the chosen functional. Grüneisen's relation gives the expansion, at the volume of 0 K. Further anharmonicity and magnetic disorder are left out. For 50 simple crystals at 300 K, PBEsol and r²SCAN were typically 5–10% off measurement, and one time in ten a quarter off (Adachi, 2009; Corruccini and Gniewek, 1961; others). The DFT code gives the forces and stresses. Our own scripts take the compliance and the phonons by finite differences, and sum over the modes. Learned potentials, on structures that they relaxed, usually guide the choice of wavevectors and swelling.", "caveats": ["Learned potentials only chose its wavevectors and screened its stability.", "Here the full approximation takes each frequency as a straight line in the strain. In our test on seven cubic crystals, a fifth to a third of its rise over the first-order value came from that simplification.", "This first-order formula was chosen here over the full quasi-harmonic one because it matched measured expansions better, and this crystal may have been among those compared."]}, "caution": "Some of these results are doubtful; see the notes after them.", "values": {"mean_linear_thermal_expansion_at_300_K_by_PBEsol_in_10⁻⁶/K": 19.6, "mean_linear_thermal_expansion_from_300_to_1000_K_by_PBEsol_in_10⁻⁶/K": null, "mean_Grüneisen_parameter_at_300_K_by_PBEsol": 1.75, "thermal_pressure_coefficient_at_300_K_by_PBEsol_in_MPa/K": 4.13, "Reuss_bulk_modulus_at_300_K_by_PBEsol_in_GPa": "67.0 (and 73.0 at 0 K without vibrations)", "heat_capacity_at_constant_pressure_at_300_K_by_PBEsol_in_J/(K·mol_of_atoms)": 23.5, "volume_at_300_K_with_vibrations_by_PBEsol_in_Å³_per_atom": "16.25 (and 15.91 without them)", "mean_linear_thermal_expansion_at_300_K_in_the_full_quasi-harmonic_approximation_by_PBEsol_in_10⁻⁶/K": 21.8, "share_of_the_positive_part_of_the_expansion_at_300_K_that_modes_with_a_negative_Grüneisen_parameter_cancel_by_PBEsol_in_%": 0}, "structure": {"cell": {"a": 5.791}, "sites": [["Sr", "4a", 0, 0, 0], ["F", "8c", 0.25, 0.25, 0.25]], "relaxed_in": "r²SCAN", "starting_structure": "a measured one from the Crystallography Open Database"}, "notes_on_the_results": {"notes": ["Thermal expansion, quasi-harmonic to first order, in the DFT code with PBEsol, after relaxing the crystal again in that method, to 15.91 Å³ per atom. The phonons are frozen waves at 5 special wavevectors, in supercells of up to 12 atoms, with the crystal pulled and pushed by up to 0.8%. The wavevectors were chosen by the learned potentials PET-OMAD and PET-MAD, which give 20.4 and 17.2 × 10⁻⁶/K for the mean coefficient, on structures that the potentials relaxed and DFT didn't. In our tests such a set typically missed a denser one's mean coefficient by 1%, and one time in ten by 4%.", "At 300 K the mean linear coefficient is 19.6 × 10⁻⁶/K. The mean coefficient is 10.7 at 100 K, 17.6 at 200 K, 20.4 at 400 K, 20.8 at 500 K and 21.1 at 700 K. By 1000 K its mean length has changed by over 1.7%, beyond which this first-order theory isn't trusted. At face value, and if the crystal stays solid, it gives 21.3 at 1000 K, 21.4 at 1300 K and an average of 20.9 from 300 to 1000 K, which isn't counted as a result. The modes and the stiffness are kept as at 0 K, so a real crystal's coefficient usually rises further when hot.", "At 300 K the coefficient is the mean Grüneisen parameter, 1.75, times the heat capacity, 2.35 J/(K cm³), over three times the bulk modulus, 70.2 GPa by Reuss's bound, all at the volume that zero-point motion gives at 0 K. The first two multiply to the thermal pressure coefficient, by which the pressure rises at fixed volume: 4.13 MPa/K. The full quasi-harmonic approximation, which lets the crystal soften as it swells, gives 21.8 × 10⁻⁶/K, and in insulators tends to overshoot. Here the full approximation takes each frequency as a straight line in the strain. In our test on seven cubic crystals, a fifth to a third of its rise over the first-order value came from that simplification.", "The lowest third of the modes, at 124 cm⁻¹ on average and with 79% of their kinetic energy on Sr, have a Grüneisen parameter of 1.38, and add 5.4 × 10⁻⁶/K to the mean coefficient. For the middle third (209 cm⁻¹, 84% on F) those are 2.33 and 8.8, and for the highest (294 cm⁻¹, 95% on F) 1.55 and 5.4. In our test, a finer set of wavevectors typically moved such a parameter by under 0.1, but by up to 0.4, and a frequency by up to 6%. No mode at these wavevectors has a negative Grüneisen parameter.", "Zero-point motion changes the static crystal's volume by +0.97%, and warming to 300 K by a further +1.13%, which makes 16.25 Å³ per atom. That takes the bulk modulus from the static crystal's 73.0 GPa to 67.0. The heat capacity at 300 K is 22.8 J/(K·mol of atoms) at constant volume, and 23.5 at constant pressure.", "The calculated modes' frequencies follow, in cm⁻¹ at the volume of 0 K, with each one's Grüneisen parameter under an even pressure in brackets. At q = (1/4, 1/4, 1/4), which stands for 12.5% of the zone: 2 × 65 (0.38), 121 (1.94), 2 × 216 (2.60), 268 (1.58), 2 × 268 (1.74), 352 (1.17). At q = (1/2, 0, 0), which stands for 12.5% of the zone: 2 × 76 (1.21), 140 (1.27), 2 × 199 (2.74), 229 (2.00), 2 × 279 (1.68), 365 (1.18). At q = (3/4, 1/4, 1/4), which stands for 37.5% of the zone: 106 (1.03), 130 (1.15), 172 (2.40), 192 (2.41), 204 (2.51), 208 (1.96), 268 (1.82), 279 (1.51), 335 (1.27). At q = (1/2, 1/2, 0), which stands for 25.0% of the zone: 96 (0.73), 116 (1.59), 163 (1.79), 192 (2.68), 230 (1.95), 236 (1.99), 243 (2.20), 286 (1.38), 331 (1.28). At W, which stands for 12.5% of the zone: 128 (1.56), 159 (3.16), 2 × 167 (1.26), 174 (2.96), 2 × 237 (2.01), 294 (1.51), 331 (1.31). Here q is in the reciprocal axes of the conventional cell.", "In DFT the crystal is stable at the wavevectors that were calculated, near the volume that zero-point motion gives it, and hasn't been tested elsewhere. It is stable throughout the zone in the learned potentials PET-OMAD, PET-MAD and PET-OMat, on structures that the potentials relaxed and DFT didn't. Left out are defects, melting and other changes of phase, and any anharmonicity beyond the modes' shift with strain."], "on_the_method": {"caveats": ["The wavevectors were chosen by the learned potentials PET-OMAD and PET-MAD, which give 20.4 and 17.2 × 10⁻⁶/K for the mean coefficient, on structures that the potentials relaxed and DFT didn't. In our tests such a set typically missed a denser one's mean coefficient by 1%, and one time in ten by 4%.", "For the middle third (209 cm⁻¹, 84% on F) those are 2.33 and 8.8, and for the highest (294 cm⁻¹, 95% on F) 1.55 and 5.4. In our test, a finer set of wavevectors typically moved such a parameter by under 0.1, but by up to 0.4, and a frequency by up to 6%."]}}, "run_times": {"this_calculation": ["PBEsol single point, 26 runs: from 1 s (3 atoms, 6×6×6 k-mesh) to 11 s (12 atoms, 60 k-points) on 4 vCPUs (Intel Xeon), summing to 2.7 min.", "PBEsol relaxation (3 atoms, 6×6×6 k-mesh, 4 steps): 2 s on 4 vCPUs (Intel Xeon).", "The learned potential PET-OMAD, relaxation, and quasi-harmonic phonons in supercells (3-atom unit cell): 24 s on 4 vCPUs (AMD EPYC).", "The learned potential PET-MAD, relaxation, and quasi-harmonic phonons in supercells (3-atom unit cell): 36 s on 4 vCPUs (AMD EPYC).", "The learned potential PET-OMat, relaxation, and quasi-harmonic phonons in supercells (3-atom unit cell): 25 s on 4 vCPUs (AMD EPYC).", "Together these used 17 vCPU-minutes."]}}